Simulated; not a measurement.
{"formula": "Ca3WO6", "space_group": "P2_1/c", "property": "Bader charges", "method": {"name": "r²SCAN, with Bader's analysis of the density", "program": "our DFT code", "known_error": "In our tests on over 100 crystals, our DFT code's and VASP's mean charges of an element differed by 0.01 e in the median, and by about 0.3 e at most, in perchlorates, where our DFT code's match a calculation with all the electrons."}, "notes": ["A Bader charge is not an oxidation state: in a salt it's usually smaller, and in an alloy it also counts how the atoms share the space.", "Our own script averages the atoms' charges, and gives any maximum of the density on a bond between two like atoms of a non-metal or metalloid to those atoms.", "The values leave out spin–orbit coupling.", "The remaining notes are on the crystal's structure and ground state.", "A real form can lie above another if it is made at high pressure or temperature. DFT can also misrank two forms, as r²SCAN puts rutile above anatase, and hcp Co above bcc.", "In a wide-gap oxide of Ti, V, Nb, Ta, Mo or W, the gap in r²SCAN is typically 0 to 15% below the measured edge of absorption, by our tests."], "caution": "The crystal's structure or ground state is in some doubt; see the notes after the results.", "structure": {"cell": {"a": 5.527, "b": 5.814, "c": 9.692, "beta": 124.47}, "sites": [["Ca", "2a", 0, 0, 0], ["Ca", "4e", 0.2265, 0.0585, 0.7431], ["W", "2d", 0.5, 0, 0.5], ["O", "4e", 0.1658, 0.1754, 0.4497], ["O", "4e", 0.2609, 0.7251, 0.4279], ["O", "4e", 0.3911, 0.0546, 0.2753]], "relaxed_in": "r²SCAN", "starting_structure": "a measured one from the Crystallography Open Database"}, "values": {"mean_charges_e": {"Ca": 1.6, "W": 3.15, "O": -1.32}, "mean_basin_volumes_Å3": {"Ca": 11.6, "W": 8.5, "O": 14.2}}, "ground_state": {"method": "r²SCAN", "program": "our DFT code", "energy_above_hull_meV_per_atom": 8, "magnetic_order": "none"}, "notes_on_the_results": {"notes": ["The remaining notes are on the crystal's structure and ground state.", "The crystal lies 8 meV per atom above another structure of this formula, one from the Materials Project in space group R-3."]}, "run_times": {"this_property": ["Our DFT code, r²SCAN single point with Bader charges (20 atoms, 150 k-points): 14 s on 16 vCPUs (AMD EPYC)."]}}